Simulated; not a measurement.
{"formula": "LaAgOTe", "space_group": "P4/nmm", "property": "doping limits", "method": {"name": "r²SCAN supercells of the charged native defects, at one k-point, corrected for their size, and set against HSE06's band edges", "program": "VASP 6.6.1, with our DFT code for the band edges and the permittivity, and pydefect 0.10.1 for the correction", "known_error": "Where two crystals' limits differed by 0.75 eV or more, the one with the lower value had reached the higher measured carrier density in 26 of 26 p-type pairs, mostly against three oxides, and 36 of 47 n-type ones, and in wide gaps the limits can be too hopeful by 0.7 eV or more."}, "notes": ["The limits are from vacancies of Ag, La, O and Te; interstitial Ag, La, O and Te; the antisites O on Ag, O on La, Te on Ag, Te on La, Ag on O, Ag on Te, La on O, La on Te, La on Ag and Ag on La. Net charges are in brackets, with any spin. With its electrons paired, each is taken at its usual charges, or, if it has none, at growing charges of both signs, up to one that is too great for it, and beyond 4 only as far as its ions' full charges lead. Unpaired electrons are tried where one of those states has a level for them. A listed state needn't be the defect's stable one anywhere in the gap, and at a high charge may include carriers that the host traps beside it. The supercell has 48 atoms, and its images lie 9.5 Å apart. There, at one mean-value k-point, away from Γ, VASP relaxed 121 defect structures with PBEsol, and then, with r²SCAN, each defect's best at each charge that it held. A relaxation stops, often at its first step in the second functional, once it is predicted to gain under 4 meV more in the first or 8 meV in the second, and that gain is counted. One that runs out of steps may have up to 50 meV left. The size correction (after Kumagai and Oba) uses a static permittivity of 17 to 21 by axis.", "A limit is the Fermi level at which the first of these native defects costs nothing, and says nothing of whether a dopant dissolves or is shallow.", "The remaining notes are on the crystal's structure and ground state.", "r²SCAN puts Cu's and Ag's filled d levels too high, so such a compound's gap is typically 0.6 to 1.1 eV too narrow, and can close.", "With spin–orbit coupling a gap in r²SCAN is usually too narrow, so it needn't be nearer the real one than the gap without."], "structure": {"origin_choice": 2, "cell": {"a": 4.236, "c": 9.983}, "sites": [["Ag", "2a", 0.75, 0.25, 0], ["La", "2c", 0.25, 0.25, 0.3838], ["O", "2b", 0.75, 0.25, 0.5], ["Te", "2c", 0.25, 0.25, 0.802]], "relaxed_in": "r²SCAN", "starting_structure": "a calculated one, made by putting other elements into a structure from the Materials Project or the Crystallography Open Database and relaxing it with the learned potential PET-OMat"}, "values": {"host_band_gap_eV": 2.4, "p_type_limit_above_valence_band_eV": -0.72, "n_type_limit_below_conduction_band_eV": 1.58, "growth_for_these_limits": "the best for each doping"}, "ground_state": {"method": "r²SCAN", "program": "our DFT code", "energy_above_hull_meV_per_atom": 0, "magnetic_order": "none"}, "notes_on_the_results": {"notes": ["Aligned by the mean electrostatic potential, HSE06's valence-band top lies 0.30 eV below r²SCAN's, and its conduction-band bottom 0.08 eV above r²SCAN's, whose gap is 2.01 eV with the supercell's settings. These values leave out spin–orbit coupling, which narrows the ground state's gap by 0.23 eV. The chemical potentials are bounded by the crystal's competing phases, calculated in our DFT code with r²SCAN at 0 K, and by O₂ at 1000 K and 1 bar, with free energies from CODATA and the NIST-JANAF tables. Any lower form of its own formula is ignored.", "p-type limit: −0.72 eV, counted from the valence-band top into the gap, and so inside the band. Only with the Fermi level there would the Te vacancy (2+) cost nothing. This is in the growth that favours p-type doping most, with chemical potentials, counted from the elements at 0 K, of −0.15 eV for Ag, −6.27 eV for La, −2.02 eV for O and 0.00 eV for Te, in equilibrium with elemental Te, solid Ag₂Te from our own calculations and solid La₂TeO₆ from the Materials Project.", "In that growth, with the Fermi level at the valence-band top, the formation energies, in the order in which the donors would pin it, are 1.44 eV for the Te vacancy (2+), 0.95 eV for interstitial Ag (+), 3.03 eV for Te on Ag (3+), 2.32 eV for the O vacancy (2+), 6.33 eV for La on Te (5+), 1.29 eV for Te on La (+), 1.53 eV for Te on Ag (+), 4.82 eV for Ag on O (3+), 6.45 eV for La on Te (4+, spin 1/2), 5.00 eV for interstitial La (3+), 3.37 eV for La on Ag (2+), 1.71 eV for O on Ag (+), 1.90 eV for Ag on Te (+), 1.94 eV for the Te vacancy (+, spin 1/2), 5.09 eV for Ag on O (2+, spin 1/2), 10.24 eV for La on O (4+, spin 1/2), 7.92 eV for La on Te (3+), 2.94 eV for the O vacancy (+, spin 1/2), 6.09 eV for interstitial La (2+, spin 1/2), 10.87 eV for La on O (3+), 8.51 eV for La on Te (2+, spin 1/2), 4.63 eV for La on Ag (+, spin 1/2), 5.31 eV for Ag on O (+), 12.32 eV for La on O (2+, spin 1/2), 9.27 eV for La on Te (+) and 13.68 eV for La on O (+, spin 1). Where a defect costs more at a greater charge, by these energies it never takes that charge with the Fermi level in the gap. For La on O (5+) there is only a rough estimate from PBEsol, by which it would pin the Fermi level later. Around the Te vacancy (2+), its 4 nearest Ag (at first 2.90 Å away) move about 0.2 Å outwards, and its 4 nearest La (at first 3.52 Å away) move about 0.1 Å outwards.", "n-type limit: 1.58 eV, counted from the conduction-band bottom into the gap. With the Fermi level there, the Ag vacancy (−) costs nothing. This is in the growth that favours n-type doping most, with chemical potentials, counted from the elements at 0 K, of 0.00 eV for Ag, −4.14 eV for La, −3.93 eV for O and −0.38 eV for Te, in equilibrium with elemental Ag, solid La₂O₂Te from the Materials Project and solid La₂Te₃ (structure by analogy).", "In that growth, with the Fermi level at the conduction-band bottom, the formation energies, in the order in which the acceptors would pin it, are −1.58 eV for the Ag vacancy (−), −2.03 eV for the La vacancy (3−), −0.40 eV for Ag on La (2−), −0.22 eV for O on Ag (3−), −0.27 eV for O on La (5−), −0.08 eV for Ag on La (3−, spin 1/2), −0.12 eV for Te on La (5−), 0.36 eV for Te on La (4−, spin 1/2), 0.48 eV for O on La (4−, spin 1/2), 0.61 eV for the Te vacancy (3−, spin 1/2), 0.92 eV for Ag on Te (4−, spin 1/2), 0.99 eV for Ag on Te (3−), 1.16 eV for O on La (3−), 0.78 eV for the Te vacancy (2−), 1.18 eV for Te on La (3−), 1.10 eV for interstitial O (2−), 1.32 eV for O on Ag (2−, spin 1/2), 1.37 eV for Ag on Te (2−, spin 1/2), 1.43 eV for interstitial Te (2−), 2.06 eV for Te on La (2−, spin 1/2), 1.23 eV for the Te vacancy (−, spin 1/2), 4.14 eV for La on Te (3−, spin 1), 1.78 eV for Ag on Te (−), 2.08 eV for interstitial O (−, spin 1/2), 4.71 eV for La on Te (2−, spin 1/2), 2.52 eV for O on Ag (−), 2.62 eV for interstitial Te (−, spin 1/2), 3.23 eV for Te on La (−), 4.92 eV for Ag on O (−), 7.74 eV for La on Te (−, spin 1) and 10.92 eV for La on O (−). Where a defect costs more at a greater charge, by these energies it never takes that charge with the Fermi level in the gap. For Ag on O (3−), a lower form of La on O (−), La on O (3−), La on O (2−) and a lower form of La on Te (−, spin 1) there is only a rough estimate from PBEsol, by which each would pin the Fermi level later. Around the Ag vacancy (−), its 4 nearest Te (at first 2.90 Å away) move about 0.05 Å inwards, and its 4 nearest Ag (at first 3.00 Å away) move about 0.1 Å inwards.", "O on Ag (3+), O on Ag (2+), O on La (+), Te on Ag (2+), Te on La (3+), Te on La (2+), Ag on Te (3+), Ag on Te (2+) and O on La (−) are left out, since each doesn't hold that charge here, and takes electrons from the valence band or from distant atoms. Interstitial Te (3−), Ag on O (2−) and La on Te (4−) are left out, since each doesn't hold that charge here, and gives electrons to the conduction band or to distant atoms. Whether a defect holds a charge was tested only in PBEsol or r²SCAN, so a state that is left out might be held with the Fermi level between r²SCAN's band edge and HSE06's. The p-type limit lies beyond r²SCAN's own band edge, so such a state could pin the Fermi level sooner. A hole or an electron in a wide orbital that is made of a band's own states is taken to move with that band's edge from r²SCAN to HSE06. The formation energies above include that change, which is 0.60 eV for Te on Ag (3+) and 0.08 eV for Ag on La (3−, spin 1/2). Far inside a band, a charge state that wasn't calculated can form first. So may one that the defect doesn't hold at the band's edge. Such a limit can therefore be too hopeful, by up to about 1 eV."]}, "run_times": {"this_property": ["Our DFT code, r²SCAN single point (8 atoms, 64 k-points): 4 s on 4 vCPUs (AMD EPYC).", "Our DFT code, HSE06 single point with band energies (8 atoms, 64 k-points, bands at 2 k-points): 66 s on 16 vCPUs (Intel Xeon).", "Our DFT code, r²SCAN single point with band energies (8 atoms, 147 k-points, bands at 4 k-points): 6 s on 4 vCPUs (AMD EPYC).", "Our DFT code, r²SCAN DFPT Γ-point phonons, permittivity and Born charges with their ground state (8 atoms, 100 k-points, further k-points of its own for the field's response): 32 s on 16 vCPUs (AMD EPYC).", "pydefect, finite-size charge corrections, 183 runs: 1 to 5 s each on 4 vCPUs, summing to 8.8 min.", "Its runs, timed or not, include those on the perfect crystal, and any on an element, but not those behind its hull of competing phases."]}}